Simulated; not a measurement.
{"formula": "Hf8C4N", "space_group": "R-3m", "property": "electric field gradients and quadrupole couplings", "method": {"name": "r²SCAN", "program": "dft", "known_error": "In our tests on 74 crystals, 83 quadrupole couplings of various elements lay typically 10% from the measured ones, and within 25% four times in five, though small ones can be far off."}, "notes": ["The gradients are for atoms at rest. Vzz is the tensor's principal value of largest size. A coupling is the size of eQVzz/h, for the isotope's tabulated quadrupole moment Q (Stone, IAEA, INDC(NDS)-0833, 2021). A site's number counts its element's sites in the structure's order.", "Spin–orbit coupling is left out, which can move the gradients at and beside Hf. In our tests it moved some heavy elements' by next to nothing, and Bi's in Bi₂Se₃ by over half."], "values": {"sites": {"Hf1": {"Vzz_1e21_V_per_m2": -1.16, "asymmetry": 0.0, "isotope": "177Hf", "quadrupole_coupling_size_MHz": 94.3, "highest_NQR_line_MHz": 20.2}, "Hf2": {"Vzz_1e21_V_per_m2": 0.7, "asymmetry": 0.0, "isotope": "177Hf", "quadrupole_coupling_size_MHz": 56.9, "highest_NQR_line_MHz": 12.2}, "Hf3": {"Vzz_1e21_V_per_m2": 2.07, "asymmetry": 0.0, "isotope": "177Hf", "quadrupole_coupling_size_MHz": 169, "highest_NQR_line_MHz": 36.2}, "Hf4": {"Vzz_1e21_V_per_m2": -3.85, "asymmetry": 0.0, "isotope": "177Hf", "quadrupole_coupling_size_MHz": 314, "highest_NQR_line_MHz": 67.3}, "C1": {"Vzz_1e21_V_per_m2": 0.79, "asymmetry": 0.0}, "C2": {"Vzz_1e21_V_per_m2": 0.36, "asymmetry": 0.0}, "N": {"Vzz_1e21_V_per_m2": -0.69, "asymmetry": 0.0, "Vzz_axis": "along c", "isotope": "14N", "quadrupole_coupling_size_MHz": 0.34, "highest_NQR_line_MHz": 0.255}}}, "structure": {"cell": {"a": 3.267, "c": 63.117}, "sites": [["Hf", "6c", 0, 0, 0.062], ["Hf", "6c", 0, 0, 0.1884], ["Hf", "6c", 0, 0, 0.312], ["Hf", "6c", 0, 0, 0.4387], ["C", "6c", 0, 0, 0.1251], ["C", "6c", 0, 0, 0.3751], ["N", "3a", 0, 0, 0]], "relaxed_in": "r²SCAN", "starting_structure": "a calculated one, made by putting other elements into a structure from the Materials Project or the Crystallography Open Database and relaxing it with the learned potential PET-OMat"}, "ground_state": {"method": "r²SCAN", "program": "dft", "energy_above_hull_meV_per_atom": 50, "magnetic_order": "none"}, "notes_on_the_results": {"notes": ["By Löwdin's projections, N's p orbital along the axis of Vzz holds 1.43 electrons, and the two across it 1.42 each on average. These counts move charge from anions to cations, so they compare only between sites with like neighbours, and to about 0.03 electron. In our tests an imbalance of under 0.2 electron followed the gradient poorly.", "At Hf1, Hf2, Hf3, Hf4, C1 and C2, a coarser mesh of k-points may change the gradient by up to a quarter, or by 0.04 × 10²¹ V/m² where it is small.", "The remaining notes are on the crystal's structure and ground state.", "Another structure of this formula, one from Alexandria in space group R-3m too but with its atoms arranged differently, lies 40 meV per atom below the crystal."]}, "run_times": {"this_property": ["r²SCAN single point with electric field gradients (13 atoms, 961 k-points): 18 s on 16 vCPUs (AMD EPYC).", "r²SCAN single point with electric field gradients (13 atoms, 529 k-points): 39 s on 4 vCPUs (AMD EPYC).", "r²SCAN single point (13 atoms, 529 k-points): 41 s on 4 vCPUs (AMD EPYC).", "Together these used 10 vCPU-minutes."]}}